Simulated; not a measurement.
{"material": "amorphous Nb₆₂La₃₈ oxide", "nominal_atomic_percent": {"La": 12.18, "Nb": 19.87, "O": 67.95}, "how_its_cells_were_made": "The learned potential PET-MAD-S 1.6 cooled 6 melts of about 100 atoms (starting temperature 3700 to 4200 K) at 81 to 93 K/ps, with its pressure corrected to DFT's, to 45% of their starting temperature, and then to 300 K in a few ps. VASP, in r²SCAN+rVV10 without spin, then relaxed each glass's atoms and volume at 0 K. Springs kept the hot anions from pairing. So fast a quench leaves more disorder than a real glass has, and the composition may really crystallise or unmix.", "cells": 6, "density": {"method": "The volume that VASP's r²SCAN+rVV10 gave after the learned potential's quench.", "known_error": "It was 4% from the measured density (root mean square) in 45 oxide glasses and dense films.", "g_per_cm3": 5.32}, "thermal_conductivity": {"method": "Calculated by the harmonic theory of Allen and Feldman, in r²SCAN+rVV10 without spin, by our plane-wave PAW DFT code. That relaxed each cell's atoms again at its volume, to 0.003 eV/Å, and found its force constants by perturbation theory, at 500 eV and Γ. They were interpolated to 4×4×4 wavevectors, with the long-ranged forces of the Born charges. A mode's diffusivity sums its couplings to the others by the heat flux, and we gave that sum's delta function a Gaussian's standard deviation of 0.98 to 1 meV, which is four spacings of the lower half of the modes. The modes have Bose–Einstein statistics, and the structure is frozen at every temperature. Anharmonicity, the long free paths of sound waves, any electrons' heat and a film's interfaces are left out.", "known_error": "It usually reads low, and it failed its check on films. For about 55 bulk oxide glasses at room temperature, it gave a median 0.8 of the measured value, and 0.65 to 1.1 for eight in ten. About a quarter of those were measured as diffusivities, which we multiplied by our own heat capacities. For 19 oxide and nitride films the median was 0.8 too, but that range was 0.5 to 1.6, and it predicted the changes between one laboratory's films no better than assuming none. In–Zn and In–Ga–Zn oxides read 0.45 to 0.75, and no oxide of Hf or Zr could be checked. Other temperatures are nearly unchecked, and the cold values can be much lower still, as Si₃N₄'s was at 100 K.", "numerical_tests": "In tests on three to fourteen oxide cells each, other k-points, a higher cutoff or HSE06 moved the value at 300 K by under 2%. Twice the atoms moved Al₂O₃'s by 2%, and SiO₂'s by −1 ± 8%. VASP's force constants, with our own sum, agreed within 3% in two cells.", "cautions": ["Some of these results are doubtful; see the notes after them."], "at_300_k_w_per_m_k": 0.702, "its_standard_error_over_the_cells": 0.02, "by_cell_at_300_k_w_per_m_k": {"1": 0.682, "2": 0.766, "3": 0.661, "4": 0.751, "5": 0.703, "6": 0.651}, "thermal_diffusivity_at_300_k_mm2_per_s": 0.32, "by_temperature_w_per_m_k": {"100 K": 0.376, "150 K": 0.501, "200 K": 0.59, "250 K": 0.655, "300 K": 0.702, "400 K": 0.762, "500 K": 0.796, "600 K": 0.817}, "notes_on_the_results": {"cautions": ["In cells 3 and 4, some interpolated modes away from Γ are imaginary, and are left out."]}}, "minimum_thermal_conductivity": {"method": "Cahill and Pohl's formula, for comparison, with the speeds of sound from Voigt's averages of VASP's r²SCAN+rVV10 elastic constants. For those a learned potential proposed how the ions follow a strain.", "known_error": "For about 75 oxides and nitrides, the value at 300 K was a median 1.0 times the measured one, and 0.7 to 1.6 for eight in ten. Such cells' Young's moduli average about a fifth under the measured ones, so the speeds are probably a tenth low.", "longitudinal_and_transverse_speeds_km_per_s": [4.6, 2.35], "at_300_k_w_per_m_k": 0.8, "at_high_temperature_w_per_m_k": 0.87}, "thermodynamics": {"method": "Our harmonic sums over the same r²SCAN+rVV10 modes of our DFT code, at constant volume.", "known_error": "They weren't checked against measurements. They leave out anharmonicity, expansion, the glass transition and the configurational entropy.", "heat_capacity_j_per_g_k": {"100 K": 0.186, "150 K": 0.27, "200 K": 0.333, "250 K": 0.379, "300 K": 0.413, "400 K": 0.457, "500 K": 0.483, "600 K": 0.498}, "vibrational_entropy_at_300_k_j_per_k_and_mole_of_atoms": 21.5, "zero_point_energy_mev_per_atom": 65.9}, "vibrations": {"method": "Our sums over the same harmonic r²SCAN+rVV10 modes and Allen–Feldman diffusivities of our DFT code, with the cells pooled. A participation ratio is 1 where all atoms share a mode's energy equally.", "known_error": "They weren't checked against measurements. In four cells of various glasses, VASP's wavenumbers agreed within about 5 cm⁻¹ (root mean square). So small a cell describes the lowest band poorly, and overstates a localised mode's participation ratio.", "columns": ["per cent of the modes", "their mean diffusivity in mm²/s", "per cent of the conductivity at 300 K", "their mean participation ratio at Γ", "per cent of the infrared intensity at Γ, by the Born charges of every cell"], "by_wavenumber_per_cm": {"0 to 50": [2.7, 0.723, 8.0, 0.2, 0.3], "50 to 100": [8.7, 0.474, 16.7, 0.24, 1.3], "100 to 150": [10.1, 0.376, 15.1, 0.32, 3.2], "150 to 200": [9.5, 0.298, 10.9, 0.4, 5.7], "200 to 250": [9.2, 0.273, 9.3, 0.43, 5.8], "250 to 300": [8.4, 0.26, 7.8, 0.41, 6.8], "300 to 350": [7.8, 0.273, 7.2, 0.38, 8.0], "350 to 400": [7.0, 0.252, 5.5, 0.33, 9.1], "400 to 450": [6.1, 0.253, 4.5, 0.31, 7.4], "450 to 500": [5.0, 0.227, 3.1, 0.23, 7.1], "500 to 550": [4.0, 0.231, 2.3, 0.21, 8.1], "550 to 600": [4.0, 0.247, 2.2, 0.2, 9.2], "600 to 650": [3.7, 0.287, 2.2, 0.22, 8.6], "650 to 700": [3.2, 0.304, 1.8, 0.21, 6.9], "700 to 750": [2.6, 0.338, 1.4, 0.22, 6.5], "750 to 800": [2.6, 0.302, 1.1, 0.19, 2.6], "800 to 850": [2.7, 0.156, 0.5, 0.14, 1.4], "850 to 900": [2.3, 0.128, 0.3, 0.08, 1.8], "900 to 950": [0.3, 0.091, 0.0, 0.06, 0.3]}}, "dielectric_response": {"method": "Perturbation theory in r²SCAN+rVV10 by our DFT code, on a shifted 2×2×2 mesh, with the ions' part from the harmonic modes at Γ. One soft mode can dominate that part in a cell, so these are medians over every cell.", "known_error": "These weren't themselves checked against measurements. In 356 oxide cells both constants were a median 2% above those of a method in VASP, whose static constant erred by about 25% against measured oxides. That one was 1.6 to 1.8 times too high for five of nine films with much La or Zr, and only 0.4 to 0.6 of the four highest measured constants, those of Nb₂O₅, SrTa₂O₆, LaLuO₃ and a bismuth borate.", "electronic_dielectric_constant": 4.42, "static_dielectric_constant": 23.0, "mean_born_charges_e": {"La": 4.46, "Nb": 5.52, "O": -2.42}}, "run_times": ["r²SCAN+rVV10 relaxation, perturbation theory with a field and Allen–Feldman sums in our DFT code, 6 runs (99 to 100 atoms): 487 to 736 s each on 16 vCPUs (AMD EPYC)."]}